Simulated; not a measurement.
{"formula": "Li3SrCrN3", "space_group": "R-3", "property": "orbital make-up of the electronic states", "method": {"name": "r²SCAN, with Löwdin's projections of the states", "program": "our DFT code", "known_error": "In our tests on 61 crystals, our DFT code and VASP agreed within 0.05 eV on a centre and 1 point on a share nine times in ten, but another choice of orbitals often changes a share by 10 to 60% of itself, and typically moves a centre by 0.1 eV, or by 0.3 for an early metal's d and 0.7 for a metal's p."}, "notes": ["Our DFT code projects the states on free atoms' orbitals, made orthogonal by Löwdin's method, and our own script averages over energy, so counts and shares are approximate.", "A shell's centre is the mean energy of the middle 80% of its filled states, over all its element's atoms, and its marks are the means around their 10% and 90% points. Its count includes its share of the bonds, so a formally empty shell has one too.", "What a shell has below the lowest energy that is counted, as in the 2s bands of N, O and F, is left out, so its count can be short.", "Energies are from the valence-band top, and states are counted down to −12 eV. A shell may have gaps between its marks, so its centre is a mean and needn't be a level. Weight in a distant band can pull a mark far out, and the centre too.", "The shares of the highest filled and the lowest empty state are means over any states that are degenerate with them. Those within 0.3 eV can differ, since a flatter band nearby can outweigh that state.", "The rest of the states lies in shells that aren't named, such as most elements' outer s, or in no orbital, as between the atoms. Most metals' empty p shells aren't projected on, so their neighbours' counts and shares take in part of that weight.", "The empty d shell of Sr is projected on for the shares, and not for the counts.", "The d shell of Sr is wide enough to take in part of the neighbours' states, so its weight in the filled states can be too high.", "The remaining notes are on the crystal's structure and ground state.", "r²SCAN can choose the wrong magnetic order, or give one to a crystal that really has none.", "r²SCAN puts the magnetic metals Cr, Fe and Co too low in energy beside many of their compounds, so this crystal's energy above the hull may be too high."], "caution": "The crystal's structure or ground state is in some doubt; see the notes after the results.", "structure": {"cell": {"a": 5.805, "c": 18.98}, "sites": [["Li", "18f", 0.0245, 0.3912, 0.3692], ["Sr", "6c", 0, 0, 0.1626], ["Cr", "6c", 0, 0, 0.4362], ["N", "18f", 0.005, 0.2935, 0.5906]], "relaxed_in": "r²SCAN", "starting_structure": "a calculated one from the Open Quantum Materials Database"}, "values": {"filled_shells": {"Cr 3d": {"electrons_per_atom": 4.5, "centre_eV": -3.84, "lower_mark_eV": -5.0, "upper_mark_eV": -1.1}, "N 2p": {"electrons_per_atom": 4.5, "centre_eV": -3.7, "lower_mark_eV": -4.9, "upper_mark_eV": -2.2}}, "shares_within_0.3_eV_of_the_valence_band_top_percent": {"Cr 3d": 46, "N 2p": 41, "Sr 4d": 6, "the rest": 7}, "shares_within_0.3_eV_of_the_conduction_band_bottom_percent": {"Cr 3d": 60, "N 2p": 24, "Sr 4d": 7, "the rest": 8}, "shares_of_the_highest_filled_state_percent": {"N 2p": 46, "Cr 3d": 44, "Sr 4d": 5, "the rest": 5}, "shares_of_the_lowest_empty_state_percent": {"Cr 3d": 65, "N 2p": 19, "Sr 4d": 7, "the rest": 8}}, "ground_state": {"method": "r²SCAN", "program": "our DFT code", "energy_above_hull_meV_per_atom": 12, "magnetic_order": "antiferromagnetic"}, "notes_on_the_results": {"notes": ["The remaining notes are on the crystal's structure and ground state.", "Without a U, the gap in r²SCAN of a compound with moments on an open d shell can be several times too narrow."]}, "run_times": {"this_property": ["Our DFT code, r²SCAN single point with density of states, 2 runs (32 atoms, 90 k-points, 594-point k-mesh for the density of states, spin-polarised): 5.0 to 6.2 min each on 16 vCPUs (Intel Xeon).", "Of these, the runs added for the analysis of the shells (methods run: r²SCAN) used 99 vCPU-minutes.", "Of these, the runs added for the analysis of the band edges (methods run: r²SCAN) used 79 vCPU-minutes.", "A calculation may also rest on runs that weren't added for it."]}}